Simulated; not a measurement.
{"formula": "Ba2YGeSe5", "space_group": "Cmc2_1", "property": "electric field gradients and quadrupole couplings", "method": {"name": "r²SCAN+rVV10", "program": "dft", "known_error": "In our tests on 74 crystals, 83 quadrupole couplings of various elements lay typically 10% from the measured ones, and within 25% four times in five, though small ones can be far off."}, "notes": ["The gradients are for atoms at rest. Vzz is the tensor's principal value of largest size. A coupling is the size of eQVzz/h, for the isotope's tabulated quadrupole moment Q (Stone, IAEA, INDC(NDS)-0833, 2021). A site's number counts its element's sites in the structure's order."], "caution": "Some of these results are doubtful; see the notes after them.", "values": {"sites": {"Ba1": {"Vzz_1e21_V_per_m2": 5.43, "asymmetry": 0.37, "Vzz_axis": "at 56° to its shortest bond (to Se)", "isotope": "137Ba", "quadrupole_coupling_size_MHz": 31.0, "highest_NQR_line_MHz": 15.8}, "Ba2": {"Vzz_1e21_V_per_m2": -7.01, "asymmetry": 0.67, "Vzz_axis": "along a", "isotope": "137Ba", "quadrupole_coupling_size_MHz": 40.0, "highest_NQR_line_MHz": 21.4}, "Y": {"Vzz_1e21_V_per_m2": 4.21, "asymmetry": 0.7}, "Ge": {"Vzz_1e21_V_per_m2": -8.23, "asymmetry": 0.66, "isotope": "73Ge", "quadrupole_coupling_size_MHz": 39.0, "highest_NQR_line_MHz": 6.26}, "Se1": {"Vzz_1e21_V_per_m2": 36.0, "asymmetry": 0.21}, "Se2": {"Vzz_1e21_V_per_m2": 5.54, "asymmetry": 0.23}, "Se3": {"Vzz_1e21_V_per_m2": 20.8, "asymmetry": 0.39}, "Se4": {"Vzz_1e21_V_per_m2": 2.0, "asymmetry": 0.94}, "Se5": {"Vzz_1e21_V_per_m2": 31.1, "asymmetry": 0.04}}}, "structure": {"cell": {"a": 4.461, "b": 18.39, "c": 12.926}, "sites": [["Ba", "4a", 0, 0.1202, 0], ["Ba", "4a", 0, 0.1256, 0.3593], ["Y", "4a", 0, 0.2033, 0.6617], ["Ge", "4a", 0, 0.4453, 0.2525], ["Se", "4a", 0, 0.0407, 0.671], ["Se", "4a", 0, 0.3001, 0.0223], ["Se", "4a", 0, 0.3157, 0.3137], ["Se", "4a", 0, 0.3516, 0.6787], ["Se", "4a", 0, 0.5014, 0.4189]], "relaxed_in": "r²SCAN+rVV10", "starting_structure": "a calculated one from the Alexandria database"}, "ground_state": {"method": "r²SCAN+rVV10", "program": "dft", "energy_above_hull_meV_per_atom": 40, "magnetic_order": "none"}, "notes_on_the_results": {"notes": ["At Y, Ge, Se1, Se2, Se3, Se4 and Se5, a coarser mesh of k-points may change the gradient by up to a quarter, or by 0.04 × 10²¹ V/m² where it is small.", "Where the asymmetry is near 1, Vzz's sign and axis say little."]}, "run_times": {"this_property": ["r²SCAN+rVV10 single point with electric field gradients, 2 runs (18 atoms): 44 s (180 k-points) and 55 s (432 k-points) on 16 vCPUs (AMD EPYC)."]}}